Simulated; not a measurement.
{"formula": "Pr2Tl", "space_group": "Pmmn", "property": "electric field gradients and quadrupole couplings", "method": {"name": "r²SCAN", "program": "our DFT code", "known_error": "In our tests on 74 crystals, none a known magnet or with a U, 83 quadrupole couplings lay typically 10% from the measured ones, but small ones can be far off, and in four salts with nearly degenerate d orbitals Fe's Mössbauer splittings were mostly 1.6 to 3 times too large."}, "notes": ["The gradients are for atoms at rest. Vzz is the tensor's principal value of largest size. A site's number counts its element's sites in the structure's order.", "Spin–orbit coupling is left out, which can move the gradients at and beside Tl. In our tests it moved some heavy elements' by next to nothing, and Bi's in Bi₂Se₃ by over half.", "We haven't compared a gradient at Tl1 and Tl2 with measurement, so the known error doesn't cover it.", "The gradients are those of the magnetic state, whose order, uneven filling of the orbitals or slight distortion can give a site a gradient or an asymmetry that the structure's symmetry forbids. Where it makes a site's atoms differ, the largest is given.", "In our tests on five metals of lanthanides with 4f in the core, each relaxed in both codes, our DFT code's and VASP's gradients at atoms other than the lanthanide and Pt differed by up to a quarter, and small ones and their asymmetries by more.", "The remaining notes are on the crystal's structure and ground state.", "Pr is calculated as trivalent, with its 4f electrons held in the core, so their moment and levels are left out. Its PAW file is pslibrary's, regenerated with an added f projector that was set by agreement with VASP.", "The ground state's values with spin–orbit coupling are our DFT code's without it, plus the changes that VASP finds in r²SCAN, since our DFT code can't add it with our PAW files that hold 4f electrons in the core.", "r²SCAN can give a metal moments that are too large, or that the real one lacks, and can choose the wrong order."], "caution": "Some of these results are doubtful; see the notes after them.", "structure": {"origin_choice": 2, "cell": {"a": 5.666, "b": 6.994, "c": 9.656}, "sites": [["Pr", "2a", 0.25, 0.25, 0.0733], ["Pr", "2b", 0.25, 0.75, 0.4009], ["Pr", "4e", 0.25, 0.5176, 0.736], ["Tl", "2a", 0.25, 0.25, 0.4157], ["Tl", "2b", 0.25, 0.75, 0.0739]], "relaxed_in": "r²SCAN", "starting_structure": "a calculated one from the Materials Project"}, "values": {"sites": {"Pr1": {"Vzz_1e21_V_per_m2": null}, "Pr2": {"Vzz_1e21_V_per_m2": null}, "Pr3": {"Vzz_1e21_V_per_m2": null}, "Tl1": {"Vzz_1e21_V_per_m2": -4.53, "asymmetry": 0.06, "Vzz_axis": "along a"}, "Tl2": {"Vzz_1e21_V_per_m2": -4.08, "asymmetry": 0.91, "Vzz_axis": "along c (towards a neighbouring Pr)"}}}, "ground_state": {"method": "r²SCAN", "program": "our DFT code", "energy_above_hull_meV_per_atom": 0, "magnetic_order_without_4f_moments": "ferromagnetic"}, "notes_on_the_results": {"notes": ["In 10²¹ V/m², Vzz comes out as −3.4 (asymmetry 0.92) at Pr1, +4.89 (asymmetry 0.18) at Pr2 and +4.95 (asymmetry 0.36) at Pr3. That isn't given as a value, since the 4f electrons are frozen as a round shell, which leaves out their own gradient.", "By Löwdin's projections, Tl1's p orbital along the axis of Vzz holds 0.84 electrons, and the two across it 0.83 each on average; Tl2's p orbital along the axis of Vzz holds 0.84 electrons, and the two across it 0.84 each on average. These counts move charge from anions to cations, so they compare only between sites with like neighbours, and to about 0.03 electron. In our tests an imbalance of under 0.2 electron followed the gradient poorly.", "Where the asymmetry is near 1, Vzz's sign and axis say little.", "The remaining notes are on the crystal's structure and ground state.", "The crystal's relaxation began in space group P6_3/mmc with 6 atoms in the primitive cell, and didn't keep that symmetry."]}, "run_times": {"this_property": ["Our DFT code, r²SCAN single point with electric field gradients, 2 runs (24 atoms, spin-polarised): 2.2 min (120 k-points) and 3.3 min (252 k-points) on 16 vCPUs (AMD EPYC).", "Our DFT code, r²SCAN single point (24 atoms, 252 k-points, spin-polarised): 4.6 min on 16 vCPUs (AMD EPYC).", "Together these used 2.7 vCPU-hours."]}}